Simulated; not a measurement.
{"formula": "Rb2Co2PdS4", "space_group": "C2/m", "property": "orbital make-up of the electronic states", "method": {"name": "r²SCAN, with Löwdin's projections of the states", "program": "our DFT code", "known_error": "In our tests on 61 crystals, our DFT code and VASP agreed within 0.05 eV on a centre and 1 point on a share nine times in ten, but another choice of orbitals often changes a share by 10 to 60% of itself, and typically moves a centre by 0.1 eV, or by 0.3 for an early metal's d and 0.7 for a metal's p."}, "notes": ["Our DFT code projects the states on free atoms' orbitals, made orthogonal by Löwdin's method, and our own script averages over energy, so counts and shares are approximate.", "A shell's centre is the mean energy of the middle 80% of its filled states, over all its element's atoms, and its marks are the means around their 10% and 90% points. Its count includes its share of the bonds, so a formally empty shell has one too.", "Energies are from the valence-band top, and states are counted down to −12 eV, or −17 for Rb 4p and S 3p. A shell may have gaps between its marks, so its centre is a mean and needn't be a level. Weight in a distant band can pull a mark far out, and the centre too.", "The shares of the highest filled and the lowest empty state are means over any states that are degenerate with them. Those within 0.3 eV can differ, since a flatter band nearby can outweigh that state.", "The rest of the states lies in shells that aren't named, such as most elements' outer s, or in no orbital, as between the atoms. Most metals' empty p shells aren't projected on, so their neighbours' counts and shares take in part of that weight.", "These states are calculated without spin–orbit coupling, which would split Rb 4p.", "The remaining notes are on the crystal's structure and ground state.", "r²SCAN's large moments can open a gap in a chalcogenide or pnictide of Fe, Co or Ni that is really a metal, as FeSe is, though a real gap may also be over twice as wide.", "r²SCAN can choose the wrong magnetic order, or give one to a crystal that really has none."], "caution": "The crystal's structure or ground state is in some doubt; see the notes after the results.", "structure": {"cell": {"a": 6.11, "b": 13.912, "c": 5.702, "beta": 120.06}, "sites": [["Rb", "4g", 0, 0.3374, 0], ["Co", "2a", 0, 0, 0], ["Co", "2c", 0, 0, 0.5], ["Pd", "2d", 0, 0.5, 0.5], ["S", "8j", 0.153, 0.1067, 0.3313]], "relaxed_in": "r²SCAN", "starting_structure": "a calculated one from the Open Quantum Materials Database"}, "values": {"filled_shells": {"Rb 4p": {"electrons_per_atom": 6.0, "centre_eV": -11.71, "lower_mark_eV": -11.9, "upper_mark_eV": -11.6}, "Co 3d": {"electrons_per_atom": 7.7, "centre_eV": -1.79, "lower_mark_eV": -4.4, "upper_mark_eV": -0.4}, "Pd 4d": {"electrons_per_atom": 9.0, "centre_eV": -3.18, "lower_mark_eV": -5.5, "upper_mark_eV": -1.6}, "S 3p": {"electrons_per_atom": 4.7, "centre_eV": -3.8, "lower_mark_eV": -5.8, "upper_mark_eV": -1.4}}, "shares_within_0.3_eV_of_the_valence_band_top_percent": {"Co 3d": 68, "S 3p": 14, "Pd 4d": 11, "the rest": 7}, "shares_within_0.3_eV_of_the_conduction_band_bottom_percent": {"Co 3d": 48, "S 3p": 31, "Pd 4d": 12, "the rest": 9}, "shares_of_the_highest_filled_state_percent": {"Co 3d": 71, "S 3p": 12, "Pd 4d": 12, "the rest": 6}, "shares_of_the_lowest_empty_state_percent": {"S 3p": 42, "Pd 4d": 24, "Co 3d": 16, "the rest": 17}}, "ground_state": {"method": "r²SCAN", "program": "our DFT code", "energy_above_hull_meV_per_atom": 35, "magnetic_order": "antiferromagnetic", "kind_of_order_is_decided_in_this_method": false}, "notes_on_the_results": {"notes": ["The highest energy at which Rb 4p holds most of the states is −11.48 eV, and the next band begins 4.90 eV above that.", "The remaining notes are on the crystal's structure and ground state.", "The magnetic order is undecided, since the lowest states are too close to rank with confidence.", "The gap depends on the order: in r²SCAN and on the same k-points, another state, with a net moment of 2.0 μB per formula unit, has a gap that is 0.26 eV narrower."]}, "run_times": {"this_property": ["Our DFT code, r²SCAN single point with density of states (18 atoms, 90 k-points, 480-point k-mesh for the density of states, spin-polarised): 3.8 min on 16 vCPUs (Intel Xeon)."]}}